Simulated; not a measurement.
{"property": "binding energies and charge levels of a defect pair", "host": "bulk 2H-WSe₂", "formula": "WSe2", "space_group": "P6_3/mmc", "defect": "O on a site of Se next to P on a site of Se", "symbol": "O_Se–P_Se", "method": "The defects' values and the gaps are calculated by DFT, and not measured. The main ones are the hybrid HSE06's, with r²SCAN's beside them where those were obtained. The program is the DFT code, a plane-wave PAW code, at 420 eV, with one mean-value k-point in each supercell. In every functional the cell is held at the measured lattice, and the host's sites and the distances between them are r²SCAN's. At each charge r²SCAN relaxed many starts in the small cell (sites, bonds made or broken, spins and random moves), and the best of those in the main cell. HSE06 then relaxed the best few at the charges that might be stable, with further starts where a carrier might settle on one atom. Charged cells have Kumagai and Oba's correction (Phys. Rev. B 89, 195205), by our own code, with the static permittivity. Band edges are the perfect crystal's in the same functional, a hybrid's from a coarse mesh plus r²SCAN's change to a fine one, and they aren't shifted to the measured gap. As a check of the size, r²SCAN's lowest structures were relaxed again in the large cell. There is no spin–orbit coupling, dispersion term or vibrational energy. Each run's spin is collinear and fixed. Open shells with no net spin were tried only on dangling bonds in a covalent crystal, or where some moments had turned over by themselves. Holes on separate anions were mostly tried only with parallel spins, so their net spin is undecided.", "known_error": "Against 60 measured levels of pairs, most of them in Si and none a deep one in an oxide, this method's HSE06 missed by 0.09 eV on average and by at most 0.42, so close levels or spins may be in the wrong order, and 14 of the 60 came out metastable or at or beyond a band's edge. Against 18 measured binding energies HSE06 missed by 0.21 eV on average and by at most 0.74, nearly always binding too strongly. Other functionals' values weren't checked against measurements. Levels in wide-gap oxides and nitrides are probably less sure, since they move with the share of exact exchange. The large cell moved about 95% of r²SCAN's levels and bindings by 0.09 eV or less, though it tends to move a layered host's further. Searching 61 defects again, with three times the random moves, found a lower state in HSE06 for 5 of them, by 0.2 to 0.5 eV, and at 7 of 183 stable charges.", "definitions": "The two parts are nearest neighbours of their kinds of site, and an interstitial lies beside its partner or on an atom beside it. A binding energy is the separate parts' energy less the pair's, so it's positive where they attract. At a fixed charge the parts share it in the cheapest way that their counted states allow, which may leave a hole (h⁺) or an electron (e⁻) to the crystal. At a given Fermi level each has its own stable charge, and electrons come and go at that level. A neutral defect is the lowest of its neutral state and its charged ones with their carriers given to the crystal, at the band's edge or self-trapped. Each charge has the lowest sites, shape and spin that were found for it, so a level may join states on unlike sites. Levels are thermodynamic. Stable charges, structures and unlabelled values are HSE06's. A level at or just beyond an edge is of a localised state, and may lie inside the real gap, above all where HSE06's is too narrow. Another functional's values are for the same charges, from its own valence band, and may lie outside its own gap. They're left out where no such state was obtained in it, or its lowest isn't counted. A state isn't counted if a carrier has over 30% of its weight spread on the far half of the atoms, so shallow, hydrogen-like levels are missing, and such a donor or acceptor shows as charged across the gap. Nor is one in which the host breaks down at an extreme charge, by joining its anions with more holes than the parts bring or by further atoms leaving their sites, though most that have a milder charge's shape do count, as do most pairs with v_O at +2. Such states weren't searched in full. A state's energy is its cell's less the perfect cell's, with its electrons exchanged at the valence band's top and no reservoir for its atoms. Its nearest atoms are in Å from its middle. An atom's moment is the spin in its share of the cell, which can be a neighbour's dangling bond's. A small v is a vacancy.", "notes_with_values_in_HSE06_unless_they_name_another_method": [], "band_gap_eV": {"HSE06": 1.45, "r2SCAN": 1.1}, "binding_energies": {"at_fixed_charge": [{"reaction": "O_Se(0) + P_Se(0) → O_Se–P_Se(0)", "binding_eV": {"HSE06": 0.02, "r2SCAN": 0.01, "r2SCAN_in_the_large_cell": -0.01}}, {"reaction": "O_Se(0) + P_Se(-1) → O_Se–P_Se(-1)", "binding_eV": {"HSE06": 0.05, "r2SCAN": 0.04, "r2SCAN_in_the_large_cell": 0.03}}], "by_fermi_level_in_HSE06": [{"fermi_level": "the valence band's top", "reaction": "O_Se(0) + P_Se(0) → O_Se–P_Se(0)", "binding_eV": {"HSE06": 0.02}}, {"fermi_level": "mid-gap", "reaction": "O_Se(0) + P_Se(-1) → O_Se–P_Se(-1)", "binding_eV": {"HSE06": 0.05}}, {"fermi_level": "the conduction band's bottom", "reaction": "O_Se(0) + P_Se(-1) → O_Se–P_Se(-1)", "binding_eV": {"HSE06": 0.05}}], "between_neutral_defects_in_HSE06": {"binding_eV": {"HSE06": 0.02}, "with_their_carriers_in_the_crystal": []}}, "stable_charges_in_HSE06": [0, -1], "charge_transition_levels": [{"transition": "(0/-1)", "above_valence_band_eV": {"HSE06": 0.12, "r2SCAN": 0.04, "r2SCAN_in_the_large_cell": 0.03}, "below_conduction_band_in_HSE06_eV": 1.33}], "levels_at_or_just_beyond_an_edge_in_HSE06": [{"transition": "(+1/0)", "above_valence_band_eV": {"HSE06": -0.1, "r2SCAN": -0.13, "r2SCAN_in_the_large_cell": -0.11}, "below_conduction_band_in_HSE06_eV": 1.55}], "parts_alone": {"O_Se": {"stable_charges_in_HSE06": [0], "charge_transition_levels": []}, "P_Se": {"stable_charges_in_HSE06": [0, -1], "charge_transition_levels": [{"transition": "(0/-1)", "above_valence_band_eV": {"HSE06": 0.15, "r2SCAN": 0.07, "r2SCAN_in_the_large_cell": 0.07}, "below_conduction_band_in_HSE06_eV": 1.3}]}}, "states": [{"method": "HSE06", "charge": 1, "stable_for_fermi_levels_eV": null, "net_spin_μB": 0, "structure": "One O lies 0.68 Å from a 3-fold site of Se, with 3 W at 2.05 Å. One P lies on a 3-fold site of Se, with 3 W at 2.39 to 2.41 Å. Those two atoms are 3.26 Å apart.", "energy_eV": {"HSE06": 9620.232}, "of_which_Kumagai_Oba_correction_eV": -0.072}, {"method": "HSE06", "charge": 0, "stable_for_fermi_levels_eV": [0.0, 0.12], "net_spin_μB": 1, "structure": "One O lies 0.69 Å from a 3-fold site of Se, with 3 W at 2.05 to 2.06 Å. One P lies on a 3-fold site of Se, with 3 W at 2.40 to 2.42 Å. Those two atoms are 3.26 Å apart. Its largest moments, in μB, are 0.19 on P, 0.10 on W and 0.10 on W.", "energy_eV": {"HSE06": 9620.135}, "of_which_Kumagai_Oba_correction_eV": 0, "nearest_atoms": ["O 0.80 -1.40 -0.26", "P -0.80 1.40 0.26", "W 0.77 0.39 -1.27", "W 2.34 -2.29 -1.29", "W -0.74 -2.29 -1.29", "W -2.44 0.51 -1.24", "W -0.84 3.31 -1.22", "Se 0.79 -1.40 -3.07", "Se -0.82 1.45 -2.92", "Se 2.38 1.39 0.42", "Se -2.38 -1.38 0.41", "Se 4.00 -1.40 0.41", "Se -0.81 -4.17 0.41", "Se 2.41 -4.17 0.41", "Se 0.79 4.27 0.44", "Se -4.09 1.45 0.43", "Se -2.48 4.29 0.43"], "next_state_found": {"method": "HSE06", "higher_by_eV": {"HSE06": 0.05}, "net_spin_μB": 1, "structure": "One O lies 0.68 Å from a 3-fold site of Se, with 3 W at 2.06 Å. One P lies on a 3-fold site of Se, with 3 W at 2.40 Å. Those two atoms are 4.40 Å apart. Its largest moments, in μB, are 0.17 on P."}}, {"method": "HSE06", "charge": -1, "stable_for_fermi_levels_eV": [0.12, 1.45], "net_spin_μB": 0, "structure": "One O lies 0.62 Å from a 3-fold site of Se, with 3 W at 2.06 Å. One P lies on a 3-fold site of Se, with 3 W at 2.43 Å and 1 O at 2.79 Å. Those two atoms are 2.79 Å apart.", "energy_eV": {"HSE06": 9620.256}, "of_which_Kumagai_Oba_correction_eV": 0.265, "nearest_atoms": ["O 0.00 0.00 1.39", "P 0.00 0.00 -1.39", "W 0.00 1.75 0.30", "W -1.51 -0.87 0.30", "W 1.51 -0.87 0.30", "Se 3.24 -0.01 -1.31", "Se 1.61 2.81 -1.31", "Se -1.63 -2.80 -1.31", "Se -3.24 -0.01 -1.31", "Se 1.64 -2.80 -1.31", "Se -1.61 2.82 -1.31", "Se 1.60 2.77 1.99", "Se -3.21 0.00 1.99", "Se -1.60 -2.78 1.99", "Se 3.20 0.00 1.99", "Se -1.61 2.78 1.99", "Se 1.60 -2.78 1.99"], "next_state_found": {"method": "HSE06", "higher_by_eV": {"HSE06": 0.09}, "net_spin_μB": 0, "structure": "One O lies 0.68 Å from a 3-fold site of Se, with 3 W at 2.06 Å. One P lies on a 3-fold site of Se, with 3 W at 2.43 Å. Those two atoms are 4.36 Å apart."}}], "search": {"charges_tried": [-3, -2, -1, 0, 1, 2, 3], "r2SCAN_relaxations_in_the_small_cell": 298, "r2SCAN_relaxations_in_the_main_cell": 14, "HSE06_relaxations": 7}, "host_crystal": {"lattice": "measured (Schutte et al., Journal of Solid State Chemistry, 1987, doi:10.1016/0022-4596(87)90057-0), with the atoms relaxed in r²SCAN", "primitive_cell_Å": ["3.2820 0.0000 0.0000", "-1.6410 2.8423 0.0000", "0.0000 0.0000 12.9600"], "atoms_Å": ["W 0.0000 1.8949 3.2400", "W 1.6410 0.9474 9.7200", "Se 0.0000 1.8949 8.0526", "Se 1.6410 0.9474 4.9074", "Se 1.6410 0.9474 1.5726", "Se 0.0000 1.8949 11.3874"], "static_permittivity_in_r2SCAN_xx_yy_zz": [14.7, 14.7, 6.8], "supercells": {"small": {"atoms": 72, "nearest_image_Å": 11.4}, "main": {"atoms": 120, "nearest_image_Å": 13.1, "matrix": [[0, -4, 0], [1, 0, 1], [-5, -3, 0]], "k_point": [0.23, 0.27, 0.25]}, "large": {"atoms": 240, "nearest_image_Å": 18.3}}}, "run_times": ["search of many r²SCAN relaxations, four at a time, in the small cell, 10 runs (72 atoms): 1,324 to 3,911 s each on 16 vCPUs (AMD EPYC, Intel Xeon).", "r²SCAN relaxation, in the main cell, 21 runs: 88 to 310 s each on 8 vCPUs (AMD EPYC, Intel Xeon).", "HSE06 band edges, in the primitive cell (6 atoms): 15 s on 32 vCPUs (AMD EPYC).", "r²SCAN band edges, in the primitive cell, 2 runs (6 atoms): 6 to 10 s each on 32 vCPUs (AMD EPYC).", "HSE06 relaxation, in the main cell, 8 runs: 8 to 20 s each on one H100.", "r²SCAN relaxation, in the large cell, 4 runs: 6 to 12 s each on one H100."]}